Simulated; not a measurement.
{"formula": "LaBiO3", "space_group": "Pnma", "property": "Seebeck coefficient against doping and temperature", "of": {"carriers": "electrons"}, "method": {"name": "Boltzmann equation at a constant relaxation time, on r²SCAN's bands with spin–orbit coupling", "program": "The DFT code and BoltzTraP2 26.3.1", "known_error": "In our only tests with gaps over 1 eV in r²SCAN, on three oxides and TiCoSb, whose gaps reach 2.2 eV, it fell short of all 14 measured coefficients, typically by a third. Our checks add no k-points between the lines that a note describes, so a value can occasionally be off by several times what they show, above all where many bands cross near an edge, as in a supercell."}, "notes": ["Each mass is that of one parabolic band with as many electrons and the same conductivity or Seebeck coefficient.", "The values without an axis are for grains of all orientations side by side.", "While one sign of carrier conducts, the coefficient depends on how the relaxation time changes with energy, and not on its length. The second set of values has scattering in proportion to the density of states, which in doped crystals missed measurements by more, nearly always falling short, and sometimes had the wrong sign.", "Doping only moves the Fermi level in the static crystal's bands, which is crude at 10²¹ per cm³. Phonon drag and polarons are left out, and whether the crystal can be so doped or so heated isn't calculated.", "The remaining notes are on the crystal's structure and ground state.", "With spin–orbit coupling a gap in r²SCAN is usually too narrow, so it needn't be nearer the real one than the gap without."], "caution": "Some of these results are doubtful; see the notes after them.", "values": {"net_doping_per_cm3": [1e+18, 1e+19, 1e+20, 1e+21], "seebeck_coefficient_microvolt_per_K": {"300 K": [-678, -480, -287, -123], "600 K": [-761, -563, -365, -171], "900 K": [-790, -591, -393, -193]}, "seebeck_coefficient_with_scattering_by_density_of_states_microvolt_per_K": {"300 K": [-612, -414, -221, -82], "600 K": [-720, -522, -327, -155], "900 K": [-772, -574, -376, -187]}, "seebeck_coefficient_by_axis_microvolt_per_K": {"a": {"300 K": [-693, -495, -302, -129], "600 K": [-766, -567, -369, -171], "900 K": [-789, -590, -392, -190]}, "b": {"300 K": [-648, -450, -255, -87], "600 K": [-723, -525, -328, -137], "900 K": [-760, -562, -364, -168]}, "c": {"300 K": [-687, -489, -296, -137], "600 K": [-776, -578, -380, -185], "900 K": [-802, -604, -405, -204]}}, "conductivity_over_relaxation_time_1e18_per_ohm_m_s": {"300 K": [0.012, 0.12, 1.2, 11], "600 K": [0.011, 0.11, 1.1, 11], "900 K": [0.0099, 0.099, 0.99, 9.4]}, "conductivity_over_relaxation_time_by_axis_1e18_per_ohm_m_s": {"a": {"300 K": [0.012, 0.12, 1.2, 13], "600 K": [0.012, 0.12, 1.2, 12], "900 K": [0.011, 0.11, 1.1, 10]}, "b": {"300 K": [0.0098, 0.098, 0.96, 7.2], "600 K": [0.0069, 0.069, 0.67, 5.6], "900 K": [0.0053, 0.053, 0.52, 4.6]}, "c": {"300 K": [0.013, 0.13, 1.4, 14], "600 K": [0.014, 0.14, 1.4, 14], "900 K": [0.014, 0.14, 1.4, 13]}}, "fermi_level_above_the_conduction_band_bottom_eV": {"300 K": [-0.14, -0.08, -0.01, 0.08], "600 K": [-0.33, -0.21, -0.09, 0.05], "900 K": [-0.54, -0.37, -0.19, 0.01]}, "conductivity_mass_in_electron_masses": {"300 K": [2.4, 2.4, 2.4, 2.5], "600 K": [2.6, 2.6, 2.6, 2.7], "900 K": [2.8, 2.8, 2.9, 3.0]}, "seebeck_mass_in_electron_masses": {"300 K": [4.2, 4.2, 4.2, 4.7], "600 K": [4.0, 4.0, 4.0, 3.7], "900 K": [3.3, 3.3, 3.3, 3.0]}, "highest_power_factor_over_relaxation_time_1e10_W_per_m_K2_s": {"300 K": 18, "600 K": 31, "900 K": 35}, "doping_at_that_power_factor_per_cm3": {"300 K": 9e+20, "600 K": 1e+21, "900 K": 1e+21}, "seebeck_coefficient_at_that_power_factor_microvolt_per_K": {"300 K": -130, "600 K": -174, "900 K": -193}, "gap_of_these_bands_eV": 2.9}, "structure": {"cell": {"a": 6.55, "b": 8.756, "c": 6}, "sites": [["La", "4a", 0, 0, 0], ["Bi", "4c", 0.0225, 0.25, 0.4868], ["O", "4c", 0.4345, 0.25, 0.6736], ["O", "8d", 0.1728, 0.5764, 0.6508]], "relaxed_in": "r²SCAN", "starting_structure": "a calculated one from the Alexandria database"}, "ground_state": {"method": "r²SCAN", "program": "dft", "energy_above_hull_meV_per_atom": 79, "magnetic_order": "none"}, "notes_on_the_results": {"notes": ["The bands have a gap of 2.90 eV, against a gap of 3.26 eV without spin–orbit coupling. r²SCAN puts empty f bands too low and filled ones too high, so these results would be unreliable if the narrow f bands of La lay near a band edge, which this calculation doesn't tell.", "Within 0.3 eV of their bottom, the conduction bands have minima at the zone-boundary point k = (0, 0.5, 0.5) (one valley, shared by 2 bands), at Γ (one valley, 0.07 eV higher) and at the zone-boundary point k = (0.5, 0, 0.5) (one valley, 0.11 eV higher). Here k is in the reciprocal axes of the conventional cell. Valleys with a barrier of under 15 meV between them count as one. Where two bands cross, the interpolation can make the crossing look like a valley.", "The sums count the calculated bands' states within 1.2 eV of the band edges, with BoltzTraP2's limit on the Fermi function's argument (fd._FD_XMAX) set to 60. For the second set, our script finds the mean squared velocity at each energy in bins of 0.005 meV, on up to eight randomly shifted k-meshes.", "BoltzTraP2 interpolated the bands from 373 k-points that symmetry leaves distinct, and misses further points near the edges by about 1 meV. The crystal's lattice planes lie up to 8.8 Å apart, so each k-point near a band edge was put on a line of 12 across the zone, at right angles to those planes. As a check, the sums were repeated with lines of half as many, and with a Fourier series that is smoother from one line to the next, each time with other random shifts. That changes the given tables of Seebeck coefficients and conductivities by 1% or less, with a coefficient's size taken as at least 86 μV/K and at most 500.", "The highest power factor is sought among the dopings of 10¹⁷ to 10²¹ per cm³ that give the coefficient the carriers' own sign, and leave the Fermi level within 0.5 eV of the gap. At 900 K it is still rising at one of those limits.", "The remaining notes are on the crystal's structure and ground state.", "Without spin–orbit coupling, a wide gap in r²SCAN of an oxide of Bi is typically within about 10% of the measured edge of absorption."]}, "run_times": {"this_property": ["r²SCAN+SOC single point with band energies, 3 runs (20 atoms, 36 k-points): from 26 s (bands at 23 k-points) to 59 s (bands at 134 k-points) on 16 vCPUs, summing to 2.1 min.", "r²SCAN+SOC single point with band energies, 2 runs (20 atoms, 36 k-points, bands at 114 k-points): 2.3 to 9.8 min each on 16 vCPUs (Intel Xeon).", "BoltzTraP2, band interpolation and Boltzmann transport, 3 runs (20 atoms, 10 bands): from 9 s to 12 s (both of those: 373 irreducible k-points) on 4 vCPUs (Intel Xeon), summing to 32 s.", "BoltzTraP2, band interpolation and search for valleys (20 atoms, 10 bands, 151 irreducible k-points): 2 s on 4 vCPUs (Intel Xeon).", "Together these used 3.8 vCPU-hours."]}}